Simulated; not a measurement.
{"material": "amorphous SiO₂/largely crystalline HfO₂ with an oxide layer of Sm, at 3.6×10¹⁴ cations/cm²", "family": "thinner and thicker dipole layers between amorphous silica and largely crystalline hafnia", "design": {"dopant": "Sm", "codopant": null, "share": 50, "cations": 4}, "added_cations_1e14_per_cm2": {"Sm": 3.63}, "method": "Learned potentials made this structure. NEP89 quenched the two films, and PET-MAD relaxed them, and then, with every mass set to 25 u, melted the middle of the stack at 5000 K, held it at 3200 K for 4.5 ps, cooled it to 1400 K in 9 ps and then to 100 K, and relaxed it. r²SCAN in our DFT code at 500 eV (PAW, Γ point, dipole correction) then relaxed it for up to 12 steps, towards 0.12 eV/Å. Atoms tagged 0 stayed where the potentials put them, and those tagged 2 moved as one body. The undoped stacks' and crystalline oxides' values were calculated beforehand in our DFT code, with the same PAW files. A threshold shift is the vacuum step of a blank, which is the same stack with a layer of HfO₂, less this stack's. The learned potential is poor for open 4f shells, so it melted Y in place of Sm, and only the DFT relaxation tells the two apart. There Sm is trivalent, with its 4f electrons held in the core, so their levels are left out of the gap. The blank's layer has as many cations as this one. What HSE06 adds to the blank is taken from a blank with eight. No cell was tested for whether bonds still join the silica to the hafnia.", "check_against_measurements": "At this dose the method failed its check. With La, Al and Y, mean shifts from the blank were 0.165 V off, where predicting no shift gives 0.166, though the three came out in the measured order. From the stack with no layer, which wasn't the check's zero, they were 0.05 V off. The measured values were interpolated or scaled from other doses, and the other elements and quantities are unchecked at this one. No measured shift was compared for Sm.", "limits": "There is no silicon channel, gate metal or fixed charge, and the layer was put at the interface by hand. The potentials have no explicit long-range electrostatics. PET-MAD's energies favour large dipoles more than r²SCAN's do, so it probably exaggerates differences between layers. The slab's free faces can set its gap. The melt's height is fixed by an assumed volume for each oxide, which the added thickness mostly repeats.", "note": "This is one small glass. Its step scatters from glass to glass by 0.6 to 1.2 V, depending on the layer, so only the mean of many is a prediction. A state's shares are as our DFT code divides it among the atoms, and another division would give other shares.", "caution": "Some of these results are doubtful; see the notes after them.", "zero_of_the_shifts": "The blank only adds HfO₂ to HfO₂, which should shift nothing, yet its vacuum step lies 0.21 ± 0.05 V from that of the stack with no layer, for an unknown cause. So the zero of these shifts is unsure by about that much, and those from the blank were mostly more negative than the measured ones.", "threshold_shift_of_all_cells_V": {"mean": -0.344, "standard_error": 0.074, "cells": 128, "mean_from_the_stack_with_no_layer": -0.13}, "r2SCAN": {"vacuum_step_hafnia_less_silica_eV": -2.111, "slab_gap_eV": 3.146, "highest_filled_state_shares": {"O": 0.95, "Si": 0.01, "Hf": 0.02, "Sm": 0.02}, "lowest_empty_state_shares": {"O": 0.48, "Si": 0.0, "Hf": 0.52, "Sm": 0.0}, "threshold_shift_V": 0.12, "largest_force_left_eV_per_angstrom": 0.077, "dopants": {"Sm": {"effective_coordination_number": 5.79, "oxygen_bond_angstrom": 2.381, "share_of_its_oxygens_on_Si": 0.67, "share_of_its_oxygens_on_Hf": 0.67}}, "Si_O_Si_bridges": 39, "oxygens_on_one_Si": 18, "O_O_bonds": 0}, "structure_from_the_learned_potentials": {"cell_angstrom": [10.5, 10.5, 28.0], "elements": "O O O Si O O O Si Si Si O O O O Si O O O O O O O O O O Si Si O O O Si Si O Si O O Si O O O Si Si Si O Si O O Si O O O O O O O O Si O Si O O Si Si O Si O Si Si O Si O O O Hf O O Hf O O Hf O O O Hf O O Hf Hf Hf O O Hf Hf O O O Hf Hf O O O O O O O Hf O Hf Hf Hf O O O O O O O Hf O O Hf O O Hf O Hf O O O Hf Hf O Hf O O O O O O O O Hf Hf O Sm O O O O O O Sm Sm Sm", "tags": "1001110110101101100000101001101011100010000010100111001000101100001101112212211111121222211122112122221221111212122211112211211111112121122221211111111111", "positions_angstrom": [[6.799, 1.636, 14.358], [8.244, 7.063, 5.192], [1.873, 1.411, 7.012], [10.419, 3.385, 16.09], [10.371, 2.727, 12.67], [2.435, 6.334, 10.19], [1.326, 9.439, 7.281], [7.436, 6.29, 11.002], [9.238, 2.342, 9.507], [7.905, 9.722, 8.488], [5.881, 6.021, 11.577], [9.821, 8.393, 6.47], [8.36, 5.28, 11.862], [9.2, 3.58, 17.168], [4.308, 3.884, 6.401], [2.226, 1.204, 11.652], [5.13, 3.698, 10.48], [9.495, 9.501, 8.817], [7.973, 9.884, 5.277], [5.726, 4.216, 5.677], [7.394, 2.097, 5.545], [3.8, 10.243, 7.506], [7.269, 5.643, 17.503], [7.485, 3.846, 7.594], [7.463, 5.899, 9.407], [7.238, 3.66, 5.981], [0.405, 1.994, 6.761], [10.306, 1.557, 10.448], [1.02, 9.076, 14.86], [1.698, 5.361, 7.748], [0.908, 7.524, 14.447], [2.68, 9.256, 8.128], [2.581, 3.816, 10.089], [3.435, 0.053, 11.066], [7.72, 1.82, 9.981], [7.784, 0.582, 7.607], [1.443, 4.853, 6.217], [3.001, 4.612, 5.706], [3.597, 4.994, 12.22], [8.394, 4.509, 5.202], [8.338, 4.94, 8.452], [3.43, 1.327, 7.401], [1.965, 6.646, 8.687], [0.536, 7.417, 8.744], [6.783, 0.618, 10.77], [4.382, 4.26, 8.005], [9.186, 3.982, 9.487], [0.031, 8.687, 7.873], [7.431, 8.528, 7.449], [2.753, 9.824, 9.721], [5.057, 0.631, 10.966], [3.391, 9.543, 12.322], [0.649, 3.451, 6.124], [0.347, 5.81, 5.414], [6.922, 9.863, 9.727], [4.195, 2.248, 6.314], [9.213, 5.822, 5.729], [9.158, 5.789, 7.356], [5.148, 4.592, 11.842], [9.852, 1.128, 5.881], [10.051, 7.04, 13.628], [0.577, 1.461, 11.839], [8.248, 0.815, 6.053], [3.086, 7.684, 8.068], [8.273, 8.459, 6.034], [10.147, 2.132, 8.156], [2.338, 5.033, 11.151], [3.986, 3.43, 9.359], [3.798, 1.894, 8.873], [6.649, 3.262, 14.327], [1.009, 4.993, 12.004], [7.845, 7.788, 11.264], [9.301, 0.972, 20.532], [5.377, 9.809, 21.233], [4.916, 6.172, 18.762], [4.103, 2.666, 22.43], [5.576, 6.13, 20.92], [9.677, 7.856, 20.077], [1.157, 6.076, 18.799], [2.276, 3.994, 18.631], [9.236, 7.878, 17.352], [8.234, 3.581, 14.061], [8.454, 10.236, 14.669], [2.996, 7.692, 22.176], [6.187, 9.113, 19.312], [1.209, 4.342, 20.737], [5.47, 2.596, 20.89], [7.93, 0.93, 22.068], [0.539, 6.338, 20.72], [3.118, 2.881, 14.62], [0.023, 0.297, 12.853], [9.833, 4.775, 13.035], [2.756, 4.345, 22.039], [3.557, 9.647, 22.625], [9.074, 3.842, 20.168], [4.362, 9.781, 14.783], [0.138, 2.54, 20.997], [2.33, 0.677, 18.335], [6.176, 8.078, 21.722], [7.025, 5.917, 22.417], [3.963, 4.249, 20.394], [6.491, 4.315, 20.513], [2.657, 8.145, 17.549], [8.89, 9.45, 22.03], [1.302, 8.287, 21.267], [7.445, 7.773, 18.036], [5.411, 1.118, 16.472], [8.978, 1.466, 13.897], [7.86, 3.992, 18.491], [8.152, 7.551, 21.591], [10.197, 1.928, 15.419], [9.299, 2.599, 22.55], [0.138, 4.462, 14.872], [1.626, 2.675, 22.602], [1.727, 6.101, 22.481], [1.28, 0.683, 21.062], [2.502, 0.952, 16.441], [0.714, 7.688, 17.586], [3.635, 4.554, 16.987], [7.386, 6.788, 19.885], [10.388, 9.78, 20.468], [4.03, 7.719, 20.518], [0.779, 9.763, 18.642], [4.006, 2.524, 16.3], [6.314, 10.486, 22.808], [5.34, 5.644, 16.688], [1.309, 3.702, 16.898], [4.145, 10.21, 18.398], [7.173, 9.854, 17.088], [4.335, 8.114, 18.434], [6.063, 0.501, 18.251], [4.495, 6.175, 14.991], [8.063, 4.243, 21.915], [3.548, 2.415, 18.34], [6.594, 0.868, 20.503], [5.897, 3.783, 15.7], [1.18, 2.331, 19.147], [6.824, 2.682, 22.398], [9.455, 5.975, 21.927], [3.98, 0.87, 20.554], [4.182, 5.958, 22.439], [6.414, 10.194, 15.152], [2.856, 1.066, 22.201], [6.534, 2.522, 18.624], [2.507, 5.038, 14.887], [5.789, 3.771, 13.052], [6.569, 8.552, 13.947], [2.267, 6.999, 13.725], [0.992, 6.695, 15.901], [5.695, 7.714, 16.919], [7.633, 0.37, 12.124], [2.368, 0.147, 14.295], [8.555, 8.81, 12.971], [4.453, 7.949, 13.593]]}, "structure_after_r2SCAN": {"cell_angstrom": [10.5, 10.5, 28.0], "elements": "O O O Si O O O Si Si Si O O O O Si O O O O O O O O O O Si Si O O O Si Si O Si O O Si O O O Si Si Si O Si O O Si O O O O O O O O Si O Si O O Si Si O Si O Si Si O Si O O O Hf O O Hf O O Hf O O O Hf O O Hf Hf Hf O O Hf Hf O O O Hf Hf O O O O O O O Hf O Hf Hf Hf O O O O O O O Hf O O Hf O O Hf O Hf O O O Hf Hf O Hf O O O O O O O O Hf Hf O Sm O O O O O O Sm Sm Sm", "tags": "1001110110101101100000101001101011100010000010100111001000101100001101112212211111121222211122112122221221111212122211112211211111112121122221211111111111", "positions_angstrom": [[6.947, 1.526, 14.276], [8.244, 7.063, 5.192], [1.873, 1.411, 7.012], [10.627, 3.229, 16.053], [10.539, 2.672, 12.666], [2.418, 6.32, 10.203], [1.326, 9.439, 7.281], [7.567, 6.292, 11.003], [9.272, 2.358, 9.506], [7.905, 9.722, 8.488], [6.03, 5.991, 11.631], [9.821, 8.393, 6.47], [8.534, 5.308, 11.845], [9.451, 3.428, 17.168], [4.308, 3.884, 6.401], [2.32, 1.15, 11.624], [5.244, 3.698, 10.413], [9.495, 9.501, 8.817], [7.973, 9.884, 5.277], [5.726, 4.216, 5.677], [7.394, 2.097, 5.545], [3.8, 10.243, 7.506], [7.506, 5.458, 17.359], [7.485, 3.846, 7.594], [7.478, 5.888, 9.42], [7.238, 3.66, 5.981], [0.405, 1.994, 6.761], [10.372, 1.592, 10.422], [1.111, 8.99, 14.654], [1.698, 5.361, 7.748], [1.159, 7.423, 14.353], [2.68, 9.256, 8.128], [2.67, 3.805, 10.12], [3.533, 0.039, 11.006], [7.769, 1.824, 9.979], [7.784, 0.582, 7.607], [1.443, 4.853, 6.217], [3.001, 4.612, 5.706], [3.765, 4.976, 12.187], [8.394, 4.509, 5.202], [8.338, 4.94, 8.452], [3.43, 1.327, 7.401], [1.965, 6.646, 8.687], [0.536, 7.417, 8.744], [6.848, 0.618, 10.771], [4.382, 4.26, 8.005], [9.212, 3.996, 9.478], [0.031, 8.687, 7.873], [7.431, 8.528, 7.449], [2.772, 9.818, 9.709], [5.122, 0.679, 10.924], [3.557, 9.489, 12.219], [0.649, 3.451, 6.124], [0.347, 5.81, 5.414], [6.935, 9.86, 9.731], [4.195, 2.248, 6.314], [9.213, 5.822, 5.729], [9.158, 5.789, 7.356], [5.303, 4.542, 11.796], [9.852, 1.128, 5.881], [10.302, 6.837, 13.584], [0.673, 1.425, 11.78], [8.248, 0.815, 6.053], [3.086, 7.684, 8.068], [8.273, 8.459, 6.034], [10.147, 2.132, 8.156], [2.454, 5.022, 11.17], [4.047, 3.418, 9.35], [3.798, 1.894, 8.873], [6.798, 3.136, 14.23], [1.23, 4.89, 12.154], [7.95, 7.8, 11.202], [9.599, 0.766, 20.438], [5.675, 9.603, 21.139], [5.222, 5.982, 18.679], [4.401, 2.46, 22.337], [5.874, 5.923, 20.826], [9.985, 7.65, 19.984], [1.433, 5.87, 18.7], [2.531, 3.802, 18.526], [9.498, 7.664, 17.26], [8.368, 3.508, 13.986], [8.672, 10.193, 14.632], [3.295, 7.486, 22.083], [6.49, 8.893, 19.233], [1.507, 4.136, 20.644], [5.768, 2.39, 20.796], [8.228, 0.723, 21.974], [0.837, 6.132, 20.626], [3.376, 2.578, 14.528], [0.067, 0.219, 12.703], [9.961, 4.733, 13.066], [3.054, 4.139, 21.946], [3.856, 9.44, 22.532], [9.367, 3.65, 20.084], [4.649, 9.661, 14.643], [0.436, 2.334, 20.903], [2.636, 0.478, 18.288], [6.474, 7.871, 21.628], [7.323, 5.711, 22.324], [4.261, 4.043, 20.301], [6.789, 4.109, 20.419], [2.926, 7.955, 17.474], [9.189, 9.244, 21.937], [1.6, 8.081, 21.174], [7.702, 7.545, 17.924], [5.684, 0.942, 16.441], [9.113, 1.401, 13.814], [8.087, 3.858, 18.45], [8.45, 7.345, 21.498], [10.374, 1.806, 15.34], [9.597, 2.393, 22.456], [0.265, 4.364, 14.886], [1.924, 2.469, 22.508], [2.025, 5.894, 22.387], [1.579, 0.477, 20.968], [2.791, 0.748, 16.414], [0.976, 7.509, 17.524], [3.869, 4.366, 16.896], [7.71, 6.544, 19.784], [10.686, 9.573, 20.375], [4.328, 7.513, 20.425], [1.056, 9.557, 18.555], [4.267, 2.333, 16.237], [6.612, 10.28, 22.714], [5.561, 5.474, 16.578], [1.561, 3.485, 16.799], [4.451, 10.005, 18.331], [7.443, 9.64, 17.007], [4.608, 7.929, 18.343], [6.376, 0.297, 18.174], [4.744, 5.995, 14.87], [8.361, 4.037, 21.822], [3.82, 2.228, 18.269], [6.892, 0.662, 20.41], [6.079, 3.616, 15.62], [1.457, 2.128, 19.062], [7.122, 2.476, 22.304], [9.753, 5.769, 21.834], [4.278, 0.664, 20.46], [4.48, 5.751, 22.345], [6.659, 10.036, 15.077], [3.154, 0.859, 22.107], [6.824, 2.34, 18.549], [2.723, 4.849, 14.68], [5.926, 3.651, 12.965], [6.905, 8.39, 13.94], [2.51, 6.952, 13.604], [1.286, 6.606, 15.802], [5.927, 7.54, 16.816], [7.722, 0.346, 12.096], [2.615, 0.103, 14.159], [8.942, 8.73, 12.922], [4.768, 7.79, 13.379]]}, "notes_on_the_results": {"known_limit": "Where our DFT code holds a lanthanide's 4f shell in the core, it uses pslibrary's PAW files with an added f projector. That projector was set by agreement with VASP, so a repeat in VASP isn't wholly independent. "}, "run_times": ["melt and quench of 2 cells with the learned potential PET-MAD, 64 runs (154 atoms): 2,962 to 6,970 s each on 4 vCPUs (AMD EPYC).", "r²SCAN relaxation in our DFT code, 128 runs (154 atoms): 125 to 928 s each on 16 vCPUs (AMD EPYC, Intel Xeon).", "HSE06 single point in our DFT code, 4 runs (154 atoms): 391 to 704 s each on 16 vCPUs (AMD EPYC, Intel Xeon)."]}